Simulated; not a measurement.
{"formula": "NaAgPuBr6", "space_group": "P-31c", "property": "relaxed structure and formation energy", "method": {"name": "r²SCAN+rVV10", "program": "dft", "known_error": "On compounds of Pa to Cm in our tests, with or without rVV10, it missed over 50 measured formation enthalpies by 0.07 to 0.08 eV per atom and 147 volumes by 2.2% on average."}, "notes": ["A learned potential took the relaxation's first steps, and DFT finished it. No distortion of lower symmetry was looked for, except any that an order of spins or orbitals brings, so the crystal may be unstable against one.", "The values with spin–orbit coupling rest on a further run, with no atom moved and the spins started along c. All the others leave it out. With Pa to Cm we haven't tested the coupling's effect on the formation energy against measurement, and it can differ much between functionals and between programs.", "The hull is built from a list of measured and predicted phases of these elements, in the same method. Most of those were relaxed by a learned potential and then loosely by DFT, which in a few left the potential's cell as it was.", "In our tests the cohesive energies of 22 transition metals missed by 0.4 eV per atom on average, and a compound carries its elements' errors in proportion.", "In our tests the cohesive energies of Th to Cm missed by up to 1 eV per atom.", "The density takes Pu's mass number as 244.", "The formation energy is relative to bcc Na, fcc Ag, distorted δ-Pu (not its usual form, antiferromagnetic in r²SCAN+rVV10, unlike the real metal) and solid Br₂.", "Our list of phases has no other structure of this formula, so none was compared.", "A partly filled 5f shell has several states in r²SCAN, and a calculation can end in one that is up to 0.1 eV per atom above the lowest, with another gap and another ranking of the magnetic orders.", "The moments on plutonium are the spins alone, without the orbital moment, which opposes the spin and is usually as large or larger. The real moments on plutonium, and their order, may be quite different, or they may vanish. With five 5f electrons plutonium's real moment is about 1 μB at most, and with six it is zero, so a larger spin here doesn't mean a larger real moment.", "Plutonium has no stable isotope, so this crystal is radioactive.", "r²SCAN+rVV10 can choose the wrong magnetic order, or give one to a crystal that really has none."], "structure": {"cell": {"a": 7.021, "c": 12.717}, "sites": [["Na", "2c", "1/3", "2/3", 0.25], ["Ag", "2b", 0, 0, 0], ["Pu", "2d", "2/3", "1/3", 0.25], ["Br", "12i", 0.0164, 0.3473, 0.622]], "relaxed_in": "r²SCAN+rVV10", "before_relaxation": {"source": "a calculated one from the Alexandria database", "space_group": "P-31c", "cell": {"a": 7.219, "c": 12.8}, "sites": [["Na", "2c", "1/3", "2/3", 0.25], ["Ag", "2b", 0, 0, 0], ["Pu", "2d", "2/3", "1/3", 0.25], ["Br", "12i", 0.0229, 0.3485, 0.6246]]}}, "values": {"formation_energy_eV_per_atom": -1.368, "energy_above_hull_meV_per_atom": 10, "cohesive_energy_eV_per_atom": 3.25, "band_gap_eV": 0.57, "gap_is_direct": false, "least_direct_gap_eV": 0.62, "density_g_per_cm3": 5.23, "volume_Å3_per_atom": 30.16, "magnetic_order": "ferromagnetic", "kind_of_order_is_decided_in_this_method": true, "net_moment_μB_per_formula_unit": 4.0, "formation_energy_with_spin_orbit_eV_per_atom": -1.379, "band_gap_with_spin_orbit_eV": 0.71, "dimensions_of_bonding": 3, "is_polar": false, "nearest_neighbours_Å": {"Pu–Br": 2.76, "Ag–Br": 2.84, "Na–Br": 2.91}, "neighbours": {"Na": "6 Br at 2.91 Å [NaBr₆ octahedron]", "Ag": "6 Br at 2.84 Å [AgBr₆ octahedron, angles 87 to 93°]", "Pu": "6 Br at 2.76 Å [PuBr₆ octahedron]", "Br": "1 Pu at 2.76 Å, 1 Ag at 2.84 Å and 1 Na at 2.91 Å"}, "lowest_mixture_of_other_formulas": [{"formula": "Na2PuBr6", "space_group": "Pnnm", "share_of_atoms": 0.5, "formation_energy_eV_per_atom": -1.68, "structure_is_from": "Alexandria"}, {"formula": "Ag5Br6", "space_group": "C2/m", "share_of_atoms": 0.244, "formation_energy_eV_per_atom": -0.418, "structure_is_from": "Alexandria"}, {"formula": "PuBr4", "space_group": "C2/c", "share_of_atoms": 0.167, "formation_energy_eV_per_atom": -1.583, "structure_is_by_analogy": true}, {"formula": "PuBr3", "space_group": "C2/m", "share_of_atoms": 0.089, "formation_energy_eV_per_atom": -1.936, "structure_is_from": "the Materials Project"}], "energy_above_that_mixture_meV_per_atom": 10}, "notes_on_the_results": {"notes": ["Through its 6 Br, Na shares edges with 3 Pu, and corners with 6 Ag. Through its 6 Br, Ag shares corners with 6 Na and 6 Pu. Through its 6 Br, Pu shares edges with 3 Na, and corners with 6 Ag.", "The band gap is indirect, from M to Γ. Both edges of the gap belong to the majority spin. The least direct gap within one spin lies at M. r²SCAN puts the filled 5f levels of plutonium too high and the empty ones too low, so the real gap may be much wider than r²SCAN's, as it was by 1.5 to 2 eV in our tests of three dioxides.", "Spin–orbit coupling changes the gap by at most a third, and on average narrows the direct gaps by under a third of the least one, so the bands are taken not to be inverted by it."]}, "run_times": {"relaxation_and_ground_state": ["The learned potential PET-OMat, first guess at the structure, which DFT may not use (18 atoms): 8 s on 4 vCPUs (AMD EPYC).", "r²SCAN+rVV10 single point, 3 runs (18 atoms, 32 k-points, spin-polarised): from 76 s to 2.3 min (light settings) on 4 vCPUs, summing to 5.2 min.", "r²SCAN+rVV10 single point, 8 runs (spin-polarised): from 41 s to 2.0 min (both of those: 36 atoms, 16 k-points, light settings) on 16 vCPUs, summing to 12 min.", "r²SCAN+rVV10 relaxation (18 atoms, 48 k-points, spin-polarised, 6 steps): 2.3 min on 16 vCPUs (Intel Xeon).", "r²SCAN+rVV10 single point with band energies, 3 runs (18 atoms, spin-polarised): from 68 s (32 k-points, bands at 12 k-points) to 77 s (108 k-points, bands at 51 k-points) on 16 vCPUs (Intel Xeon), summing to 3.6 min.", "r²SCAN+rVV10+SOC single point with band energies, 2 runs (18 atoms, 32 k-points): 3.4 min (bands at 12 k-points) and 18 min (with a search for the band edges over many further k-points) on 16 vCPUs (Intel Xeon).", "Together these used 11 vCPU-hours."]}}